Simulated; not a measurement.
{"formula": "Mn5PdPt4", "space_group": "Pmmm", "property": "plasma frequency and Fermi velocity", "method": {"name": "r²SCAN", "program": "The DFT code and BoltzTraP2 26.3.1", "known_error": "In our tests on 28 metals, its plasma frequencies missed the measured ones by 13% in the median and were mostly too high, most of all in the magnets Fe and FeSn, at 1.7 and 2.6 times the measured."}, "notes": ["BoltzTraP2 interpolated the bands from 135 irreducible k-points. The sums over the Fermi surface are at 300 K, without spin–orbit coupling. The plasma frequency is Drude's, unscreened. All electrons are taken to have one mean free path λ, which isn't calculated. Correlations that make electrons heavier are left out.", "These are the figures of the magnetic order that is given, and can change much with that order.", "The remaining notes are on the crystal's structure and ground state.", "r²SCAN can give a metal moments that are too large, or that the real one lacks, and can choose the wrong order.", "r²SCAN's large moments on Mn made several metals' volumes over 5% too large in our tests."], "caution": "The crystal's structure or ground state is in some doubt; see the notes after the results.", "structure": {"cell": {"a": 2.835, "b": 3.652, "c": 14.189}, "sites": [["Mn", "1a", 0, 0, 0], ["Mn", "2q", 0, 0, 0.2], ["Mn", "2q", 0, 0, 0.3994], ["Pd", "1h", 0.5, 0.5, 0.5], ["Pt", "2t", 0.5, 0.5, 0.0999], ["Pt", "2t", 0.5, 0.5, 0.3005]], "relaxed_in": "r²SCAN", "starting_structure": "a calculated one from the Alexandria database"}, "values": {"plasma_frequency_eV": 2.54, "rms_fermi_velocity_1e5_m_per_s": 6.51, "resistivity_times_mean_free_path_1e-16_ohm_m2": 53.4, "lowest_plasma_frequency_eV": 2.28, "highest_plasma_frequency_eV": 2.67, "resistivity_times_mean_free_path_along_best_axis_1e-16_ohm_m2": 46.3, "resistivity_times_mean_free_path_along_worst_axis_1e-16_ohm_m2": 70.8}, "ground_state": {"method": "r²SCAN", "program": "dft", "energy_above_hull_meV_per_atom": 1, "magnetic_order": "antiferromagnetic"}, "notes_on_the_results": {"notes": ["The plasma frequency is 2.67 eV along a, 2.63 along b and 2.28 along c, with a root mean square of 2.54. On their own k-mesh, these sums have 0.085 states per eV and atom at the Fermi level.", "The resistivity times λ is 46.3 × 10⁻¹⁶ Ω m² along a, 48.8 along b and 70.8 along c, with a harmonic mean of 53.4.", "The remaining notes are on the crystal's structure and ground state.", "The crystal's relaxation began in space group P4/mmm with 10 atoms in the primitive cell, and didn't keep that symmetry.", "Against the structure on which the magnetic orders were first compared, the lowest one's relaxation strains the crystal by up to 14.3%."]}, "run_times": {"this_property": ["r²SCAN single point with band energies, 4 runs (20 atoms, 308 k-points, spin-polarised): from 51 s (bands at 135 k-points) to 86 s (bands at 160 k-points) on 16 vCPUs (AMD EPYC), summing to 4.6 min.", "BoltzTraP2, band interpolation and Boltzmann transport, 2 runs (20 atoms, 20 bands): 9 s (63 irreducible k-points) and 11 s (135 irreducible k-points) on 4 vCPUs (AMD EPYC).", "Together these used 75 vCPU-minutes."]}}